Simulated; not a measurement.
{"formula": "Sc10RuZn3", "space_group": "P6_3/mmc", "property": "electric field gradients and quadrupole couplings", "method": {"name": "r²SCAN", "program": "dft", "known_error": "In our tests on 74 crystals, none a known magnet or with a U, 83 quadrupole couplings lay typically 10% from the measured ones, but small ones can be far off, and in four salts with nearly degenerate d orbitals Fe's Mössbauer splittings were mostly 1.6 to 3 times too large."}, "notes": ["The gradients are for atoms at rest. Vzz is the tensor's principal value of largest size. A coupling is the size of eQVzz/h, for the isotope's tabulated quadrupole moment Q (Stone, IAEA, INDC(NDS)-0833, 2021). A site's number counts its element's sites in the structure's order.", "The gradients are those of the magnetic state, whose order, uneven filling of the orbitals or slight distortion can give a site a gradient or an asymmetry that the structure's symmetry forbids. Where it makes a site's atoms differ, the largest is given. An NQR line leaves out the hyperfine field of that order, which would split it."], "caution": "Some of these results are doubtful; see the notes after them.", "values": {"sites": {"Sc1": {"Vzz_1e21_V_per_m2": -2.19, "asymmetry": 0.0, "Vzz_axis": "along c", "isotope": "45Sc", "quadrupole_coupling_size_MHz": 11.6, "highest_NQR_line_MHz": 2.49}, "Sc2": {"Vzz_1e21_V_per_m2": -0.74, "asymmetry": 0.22, "Vzz_axis": "at right angles to c (towards a neighbouring Ru)", "isotope": "45Sc", "quadrupole_coupling_size_MHz": 3.95, "highest_NQR_line_MHz": 0.842}, "Sc3": {"Vzz_1e21_V_per_m2": -2.63, "asymmetry": 0.16, "Vzz_axis": "towards a neighbouring Ru", "isotope": "45Sc", "quadrupole_coupling_size_MHz": 14.0, "highest_NQR_line_MHz": 2.99}, "Ru": {"Vzz_1e21_V_per_m2": 13.9, "asymmetry": 0.0, "isotope": "101Ru", "quadrupole_coupling_size_MHz": 154, "highest_NQR_line_MHz": 46.3}, "Zn": {"Vzz_1e21_V_per_m2": -2.69, "asymmetry": 0.38, "isotope": "67Zn", "quadrupole_coupling_size_MHz": 7.95, "highest_NQR_line_MHz": 2.32}}}, "structure": {"cell": {"a": 8.762, "c": 8.889}, "sites": [["Sc", "2a", 0, 0, 0], ["Sc", "6h", 0.5414, 0.0828, 0.25], ["Sc", "12k", 0.2072, 0.4144, 0.0579], ["Ru", "2c", "1/3", "2/3", 0.25], ["Zn", "6h", 0.8875, 0.775, 0.25]], "relaxed_in": "r²SCAN", "starting_structure": "a guess, made by putting other elements into another crystal's structure, and relaxing or resizing it with learned potentials"}, "ground_state": {"method": "r²SCAN", "program": "dft", "energy_above_hull_meV_per_atom": 3, "magnetic_order": "ferromagnetic", "kind_of_order_is_decided_in_this_method": false}, "notes_on_the_results": {"notes": ["At Ru and Zn, a coarser mesh of k-points may change the gradient by up to a quarter, or by 0.04 × 10²¹ V/m² where it is small.", "The remaining notes are on the crystal's structure and ground state.", "The magnetic order is undecided, since the lowest states are too close to rank with confidence. DFT often gives a metal weak moments that the real one lacks, so this one's may not be real."]}, "run_times": {"this_property": ["r²SCAN single point with electric field gradients, 2 runs (28 atoms, spin-polarised): 70 s (5×5×5 k-mesh) and 1.8 min (6×6×6 k-mesh) on 16 vCPUs."]}}